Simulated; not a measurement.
{"formula": "Cu2MoO4", "space_group": "Fddd", "property": "Bader charges", "method": {"name": "r²SCAN, with Bader's analysis of the density", "program": "our DFT code", "known_error": "In our tests on over 100 crystals, our DFT code's and VASP's mean charges of an element differed by 0.01 e in the median, and by about 0.3 e at most, in perchlorates, where our DFT code's match a calculation with all the electrons."}, "notes": ["A Bader charge is not an oxidation state: in a salt it's usually smaller, and in an alloy it also counts how the atoms share the space.", "Our own script averages the atoms' charges, and gives any maximum of the density on a bond between two like atoms of a non-metal or metalloid to those atoms.", "The remaining notes are on the crystal's structure and ground state.", "r²SCAN binds monovalent Cu in oxides too weakly against divalent Cu and the metal, by about 0.1 eV for each Cu atom in our test against measurement. So it makes Cu₂O unstable against CuO and Cu, though the real one is stable.", "r²SCAN puts Cu's and Ag's filled d levels too high, so such a compound's gap is typically 0.8 to 1.5 eV too narrow, and can close."], "caution": "The crystal's structure or ground state is in some doubt; see the notes after the results.", "structure": {"origin_choice": 2, "cell": {"a": 8.917, "b": 9.26, "c": 9.949}, "sites": [["Cu", "16g", 0.125, 0.125, 0.4927], ["Mo", "8a", 0.125, 0.125, 0.125], ["O", "32h", -0.0133, 0.267, 0.4833]], "relaxed_in": "r²SCAN", "starting_structure": "a calculated one from the Open Quantum Materials Database"}, "values": {"mean_charges_e": {"Cu": 0.76, "Mo": 2.67, "O": -1.05}, "mean_basin_volumes_Å3": {"Cu": 15.2, "Mo": 11.3, "O": 15.3}}, "ground_state": {"method": "r²SCAN", "program": "our DFT code", "energy_above_hull_meV_per_atom": 52, "magnetic_order": "none"}, "notes_on_the_results": {"notes": ["The remaining notes are on the crystal's structure and ground state.", "The crystal's relaxation moved far from the starting structure."]}, "run_times": {"this_property": ["Our DFT code, r²SCAN single point with Bader charges (14 atoms, 6×6×6 k-mesh): 16 s on 4 vCPUs (AMD EPYC)."]}}